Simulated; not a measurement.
{"formula": "Ba2Rh3", "space_group": "Fdd2", "property": "relaxed structure and formation energy", "method": {"name": "r²SCAN", "program": "dft", "known_error": "On alloys and other crystals with few anions or none in our tests, it missed measured formation enthalpies by 0.05 eV per atom and volumes by 1.5% on average. Its competing phases and elements may have used any of our builds. Put on one zero, their energies agreed within 0.13 meV per atom in nine of ten, but about one magnetic run in fifty ended in another state."}, "notes": ["A learned potential took the relaxation's first steps, and DFT finished it. No distortion of lower symmetry was looked for, except any that an order of spins or orbitals brings, so the crystal may be unstable against one.", "In our tests the cohesive energies of 22 transition metals missed by 0.4 eV per atom on average, and a compound carries its elements' errors in proportion.", "The states at the Fermi level are averaged over about 0.1 eV.", "A label such as Rh1 counts that element's sites, in the structure's order.", "The formation energy is relative to bcc Ba and fcc Rh."], "caution": "Some of these results are doubtful; see the notes after them.", "structure": {"cell": {"a": 9.835, "b": 16.442, "c": 6.051}, "sites": [["Ba", "16b", 0.084, 0.2048, 0], ["Rh", "8a", 0, 0, 0.2707], ["Rh", "16b", 0.09, 0.1253, 0.4705]], "relaxed_in": "r²SCAN", "before_relaxation": {"source": "a calculated one from the Alexandria database", "space_group": "Fdd2", "cell": {"a": 9.921, "b": 16.638, "c": 6.117}, "sites": [["Ba", "16b", 0.0841, 0.2044, 0], ["Rh", "8a", 0, 0, 0.2695], ["Rh", "16b", 0.0881, 0.1255, 0.4754]]}}, "values": {"formation_energy_eV_per_atom": -0.165, "energy_above_hull_meV_per_atom": 42, "cohesive_energy_eV_per_atom": 4.24, "band_gap_eV": 0.0, "states_at_fermi_level_per_eV_per_atom": 0.91, "unenhanced_sommerfeld_coefficient_mJ_per_K2_per_mol_of_atoms": 2.15, "density_g_per_cm3": 7.92, "volume_Å3_per_atom": 24.46, "magnetic_order": "ferromagnetic", "kind_of_order_is_decided_in_this_method": false, "net_moment_μB_per_formula_unit": 0.43, "dimensions_of_bonding": 3, "is_polar": true, "nearest_neighbours_Å": {"Rh–Rh": 2.55, "Ba–Rh": 3.05}, "neighbours": {"Ba": "10 Rh at 3.05 to 3.83 Å and 5 Ba (1 at 3.59, 2 at 3.75 and 2 at 3.90 Å)", "Rh1": "4 Rh (2 at 2.55 and 2 at 2.60 Å) and 6 Ba (2 at 3.37, 2 at 3.41 and 2 at 3.63 Å)", "Rh2": "4 Rh (1 at 2.55, 1 at 2.60 and 2 at 2.89 Å) and 6 Ba at 3.05 to 3.46 Å"}, "lowest_mixture_of_other_formulas": [{"formula": "BaRh2", "space_group": "P4_332", "share_of_atoms": 0.6, "formation_energy_eV_per_atom": -0.195, "structure_is_from": "our own calculations"}, {"formula": "BaRh", "space_group": "R-3m", "share_of_atoms": 0.4, "formation_energy_eV_per_atom": -0.223, "structure_is_from": "Alexandria"}], "energy_above_that_mixture_meV_per_atom": 42}, "notes_on_the_results": {"notes": ["The hull is built from a list of measured and predicted phases of these elements, in the same method. Most of those were relaxed by a learned potential and then loosely by DFT, which in a few left the potential's cell as it was. Where a further search of such a phase's structure and magnetic order ended lower and lowers the hull, that result counts.", "Another structure of this formula, one from OQMD in space group Cmce, lies 37 meV per atom below the crystal. That structure has a formation energy of −0.202 eV per atom and 24.5 Å³ per atom, and is listed with 10 atoms in its primitive cell. On its own mesh of k-points, that structure's gap is zero in r²SCAN.", "The magnetic order is undecided, since the lowest states are too close to rank with confidence. DFT often gives a metal weak moments that the real one lacks, so this one's may not be real."]}, "run_times": {"relaxation_and_ground_state": ["The learned potential PET-MAD, first guess at the structure, which DFT may not use (10 atoms): 14 s on 4 vCPUs (Intel Xeon).", "r²SCAN single point, 6 runs (10 atoms): from 23 s (135 k-points, light settings) to 73 s (144 k-points, spin-polarised, light settings) on 4 vCPUs (Intel Xeon), summing to 4.7 min.", "r²SCAN single point, 6 runs (spin-polarised): from 22 s (10 atoms, 135 k-points, light settings) to 2.9 min (20 atoms, 72 k-points, light settings) on 16 vCPUs, summing to 10 min.", "r²SCAN relaxation, 3 runs (10 atoms): from 19 s to 43 s (both of those: 189 k-points, spin-polarised, 5 steps) on 16 vCPUs, summing to 86 s.", "r²SCAN single point with band energies (10 atoms, 384 k-points, bands at 183 k-points, spin-polarised): 35 s on 16 vCPUs (AMD EPYC).", "Together these used 3.7 vCPU-hours."]}}